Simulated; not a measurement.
{"formula": "PbBiO2Cl", "space_group": "Cmcm", "property": "the gap's shift by zero-point motion and by warming, and its slope", "method": {"name": "the gap with temperature, starting from the crystal as relaxed in r²SCAN", "program": "VASP 6.6.1; our DFT code; the learned potential PET-OMAD; the learned potential PET-MAD", "settings": {"functional": "r2SCAN"}, "run_in": "r²SCAN", "in_general": "Second-order perturbation theory (Allen, Heine and Cardona, non-adiabatic) shifts the ground state's band edges by PBEsol's or r²SCAN's harmonic phonons, corrected for long polar waves. Thermal expansion comes from a learned potential, which relaxes the crystal itself, and its effect from the ground state's method. Anharmonicity, spin–orbit coupling and excitons are omitted. PBE's zero-point shifts mostly lie within 25% of measured ones (Miglio and others, 2020), and slopes are usually too gentle. A run that names no functional takes r²SCAN where the tool allows that for the crystal, and otherwise PBEsol. In our tests on 15 crystals, r²SCAN's zero-point shifts were 40% over measured ones at the median. PBEsol's shifts are ABINIT's or Quantum ESPRESSO 7.5's, with our own pseudopotentials. r²SCAN's are VASP's, from displaced supercells. Our scripts join the sums and work out α, the expansion, supercells' force constants and, outside ABINIT, the longest waves."}, "caution": "Some of these results are doubtful; see the notes after them.", "values": {"zero-point_shift_of_the_gap_with_r²SCAN's_phonons_in_meV": null, "shift_of_the_gap_at_300_K_from_the_static_crystal's_with_r²SCAN's_phonons_in_meV": null, "change_of_the_gap_with_temperature_near_300_K_with_r²SCAN's_phonons_in_meV/K": null, "change_of_the_gap_with_temperature_near_300_K_at_a_fixed_lattice_with_r²SCAN's_phonons_in_meV/K": -0.696, "zero-point_shift_of_the_gap_at_a_fixed_lattice_with_r²SCAN's_phonons_in_meV": -270, "shift_of_the_gap_at_300_K_at_a_fixed_lattice_with_r²SCAN's_phonons_in_meV": -393, "band_gap_at_300_K_with_r²SCAN's_phonons_in_eV": null, "Fröhlich_coupling_α_of_the_more_strongly_coupled_carrier_with_r²SCAN's_phonons": 3.9}, "structure": {"cell": {"a": 5.649, "b": 12.501, "c": 5.592}, "sites": [["Pb", "4c", 0, 0.1064, 0.25], ["Bi", "4c", 0, 0.4118, 0.25], ["O", "8e", 0.2634, 0, 0], ["Cl", "4c", 0, 0.7549, 0.25]], "relaxed_in": "r²SCAN", "starting_structure": "a measured one from the Crystallography Open Database"}, "notes_on_the_results": {"notes": ["The gap with temperature, by the non-adiabatic theory of Allen, Heine and Cardona in VASP, with r²SCAN's electrons and harmonic phonons in the ground state's own cell. Between the ground state's band edges this calculation has a gap of 2.54 eV.", "At a fixed lattice, zero-point motion moves the valence edge (at a point near k = (0.58, 0, 0.42)) by +188 meV and the conduction edge (at Γ) by −82, and so the gap by −270. At 300 K these are +296, −97 and −393 meV.", "For comparison, the long-range field of polar phonons alone would bind a hole by 146 meV (α = 3.9, with ⟨√m⟩² = 1.7 electron masses), and an electron by 68 meV (α = 1.8, with ⟨√m⟩² = 0.35 electron masses). That is Fröhlich's αħω, with ε∞ = 5.2, ε₀ = 25.9 and a mean polar phonon of 38 meV. The Born charges and ε∞ are by perturbation theory in our DFT code, with r²SCAN.", "The phonons' mean energy is 26 meV. The atoms' root mean square displacements along one axis at 0 and 300 K are, in pm: O 5.8 and 9.9; Cl 6.8 and 14.5; Pb 3.5 and 9.8; Bi 3.2 and 9.0.", "The crystal distorts, or has imaginary modes at rest or under a slight strain, in the learned potential PET-OMAD, which relaxes the structure in place of DFT. The thermal expansion is left out, since in the learned potential PET-MAD, which relaxes the structure in place of DFT, the crystal's phonons, averaged over its pulls and pushes, have an imaginary mode of 16i cm⁻¹. It may be unstable, or turn so under a slight strain, but a potential can also invent such a mode.", "Without the expansion there are no totals. At a fixed lattice, the gap changes by −0.696 meV/K near 300 K.", "The phonons were calculated in one supercell, of 80 atoms and with one wave vector for its electrons, and interpolated to a mesh of 14×14×14, with a correction for longer polar waves. Halving that mesh moves the shifts at 0 and 300 K by 29 and 10 meV, and the slope by 0.08 meV/K. The sum's broadening, of 20 meV, makes the polar phonons' part of the slope a tenth or two too steep. Spin–orbit coupling is left out, which with Pb and Bi can change an edge and its shift."]}, "run_times": {"this_calculation": ["Our DFT code, r²SCAN single point (10 atoms, 96 k-points): 8 s on 4 vCPUs (Intel Xeon).", "Our DFT code, r²SCAN DFPT permittivity and Born charges with their ground state (10 atoms, 96 k-points, further k-points of its own for the field's response): 30 s on 16 vCPUs (Intel Xeon).", "The learned potential PET-OMAD, relaxation, and quasi-harmonic phonons in supercells (10-atom unit cell): 80 s on 4 vCPUs (AMD EPYC).", "The learned potential PET-MAD, relaxation, and quasi-harmonic phonons in supercells (10-atom unit cell): 97 s on 4 vCPUs (AMD EPYC).", "Our DFT code, r²SCAN single point with band energies, 3 runs (10 atoms, 48 k-points): from 5 s (bands at 1 k-point) to 6 s (bands at 10 k-points) on 4 vCPUs (AMD EPYC), summing to 16 s."]}}